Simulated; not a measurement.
{"formula": "Ta4AlB", "space_group": "P4/mcc", "property": "Bader charges", "method": {"name": "r²SCAN, with Bader's analysis of the density", "program": "our DFT code", "known_error": "In our tests on over 100 crystals, our DFT code's and VASP's mean charges of an element differed by 0.01 e in the median, and by about 0.3 e at most, in perchlorates, where our DFT code's match a calculation with all the electrons."}, "notes": ["A Bader charge is not an oxidation state: in a salt it's usually smaller, and in an alloy it also counts how the atoms share the space.", "Our own script averages the atoms' charges, and gives any maximum of the density on a bond between two like atoms of a non-metal or metalloid to those atoms.", "Electrons between the atoms, as in an electride, count as an atom's unless the density has a maximum there.", "The values leave out spin–orbit coupling."], "caution": "Some of these results are doubtful; see the notes after them.", "values": {"mean_charges_e": {"Ta": 0.47, "Al": null, "B": -1.56}, "mean_basin_volumes_Å3": {"Ta": 16.6, "Al": 13.1, "B": 11.3}, "electrons_outside_the_atoms_per_formula_unit": null}, "structure": {"cell": {"a": 6.055, "c": 5.012}, "sites": [["Ta", "8m", 0.1837, 0.3625, 0], ["Al", "2a", 0, 0, 0.25], ["B", "2c", 0.5, 0.5, 0.25]], "relaxed_in": "r²SCAN", "starting_structure": "a calculated one from the Alexandria database"}, "ground_state": {"method": "r²SCAN", "program": "our DFT code", "energy_above_hull_meV_per_atom": 12, "magnetic_order": "none"}, "notes_on_the_results": {"notes": ["The density has maxima away from the nuclei, whose 0.30 electrons per formula unit belong to no atom.", "Some are so faint that a small change of the density could remove them. Al has −0.04 e with them and about −0.34 without, so its charge is not settled."]}, "run_times": {"this_property": ["Our DFT code, r²SCAN single point with Bader charges (12 atoms, 448 k-points): 72 s on 4 vCPUs (AMD EPYC)."]}}